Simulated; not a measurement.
{"formula": "Rh2Al8Si", "space_group": "C2/m", "property": "optical response and colour of a metal", "method": {"name": "r²SCAN", "program": "dft", "known_error": "In our tests on 21 metals, its reflectance near 633 nm missed the measured one by 4 percentage points in the median, but by 19 to 28 in copper, TiN and AuAl₂, and in an earlier test by 38 in VN."}, "notes": ["The spectrum is that of independent particles, without local fields or spin–orbit coupling. The free electrons' damping isn't calculated, but taken as 0.1 eV. The transitions between bands are smeared by 0.1 eV, and their lifetimes, which would smooth peaks and dips, are left out.", "A reflectance is a flat surface's at normal incidence, and the colour is that of its mirror reflection in daylight. They and ε are means over polarisations. The film is free-standing and has that mean ε, and the sunlight is AM1.5G. The sphere is far smaller than the wavelength, and a value for a range is a mean over photon energy.", "The lowest plasmon is taken as the first energy at which ε₁ rises through zero with an ε₂ under 2, or under 5 if that zero is sharp. The strongest peak of energy loss can lie far higher. Over 8 eV ε₁ often grazes zero, so the plasmon can be many eV wide, and another zero could have counted. Its energy hasn't been tested against measurement."], "structure": {"cell": {"a": 6.941, "b": 13.929, "c": 4.703, "beta": 132.56}, "sites": [["Rh", "4g", 0, 0.3424, 0], ["Al", "4h", 0, 0.1016, 0.5], ["Al", "4i", 0.4398, 0, 0.6899], ["Al", "8j", 0.2473, 0.3169, 0.7513], ["Si", "2a", 0, 0, 0]], "relaxed_in": "r²SCAN", "starting_structure": "a calculated one from the Alexandria database"}, "values": {"unscreened_plasma_energy_of_free_electrons_eV": 4.51, "least_unscreened_plasma_energy_over_polarisations_eV": 4.14, "polarisation_of_plasmon_and_onset": "in the direction in which the crystal conducts best", "lowest_plasmon_eV": 18.1, "interband_onset_eV": null, "reflectance_percent": {"450 nm": 63, "550 nm": 59, "633 nm": 59, "650 nm": 58}, "permittivity_at_633_nm": {"ε1": 9.4, "ε2": 35}, "interband_ε2": {"0.5 eV": 47, "0.75 eV": 30, "1 eV": 26, "1.25 eV": 25, "1.5 eV": 30, "2 eV": 35, "3 eV": 27, "5 eV": 9.4}, "colour_CIELAB": {"L*": 81, "a*": 1, "b*": -3, "C*": 3}, "sunlight_absorbed_by_an_opaque_piece_percent": 40, "daylight_through_a_10_nm_film_percent": 13, "width_of_hyperbolic_range_eV": 0.0, "absorption_of_a_small_sphere_in_water_um2_per_um3": {"400 to 700 nm": 7.9, "700 to 1350 nm": 3.9}, "mean_interband_ε2_from_800_to_2500_nm": 30}, "ground_state": {"method": "r²SCAN", "program": "dft", "energy_above_hull_meV_per_atom": 72, "magnetic_order": "none"}, "notes_on_the_results": {"notes": ["The free electrons' plasma energy is 4.51 eV (4.9 nearly perpendicular to the bc plane, 4.5 along b and 4.1 at 5° from c). The plasmon is given for light polarised in the direction in which the crystal conducts best. That polarisation's ε₁ first rises through zero at 1.01 eV, but with an ε₂ of 22 that is too damped to count as a plasmon. The lowest zero that is sharp, or has little loss, is the plasmon at 18.10 eV.", "Up to 8 eV, the mean ε₂ of the transitions between bands has a local peak of 35 at 2.0 eV. For light polarised in the direction in which the crystal conducts best, the ε₂ of the transitions between bands is already over 1 at 0.3 eV, the lowest energy that is looked at, so no onset is given. A clear window, in which it stays under 1 just above the plasmon, is looked for only where the plasmon lies under 5 eV.", "At 633 nm, depending on the polarisation, the reflectance runs from 54 to 62%, a contrast of 8 points.", "The absorption of a small sphere of it in water has no strong, clear peak between 0.5 and 5 eV, but rises to 51 μm² per μm³ by 5 eV. The sphere's plasmon needs ε₁ near −3.5 and a small ε₂.", "From 2.39 eV to 2.71 eV, ε₁ is negative for one polarisation and positive for another, and that is the widest of several such stretches. But to count as hyperbolic it has to be larger in size than ε₂ in both, and no such range is 0.05 eV wide. Within that stretch it comes nearest at 2.64 eV, where ε is −2.2 + 33i at 3° from a and 2.2 + 33i nearly perpendicular to the ab plane."]}, "run_times": {"this_property": ["r²SCAN single point with independent-particle optics (11 atoms, 360 k-points, 180-point k-mesh for the optics, 94 bands, k·p interpolation between the k-points): 27 s on 16 vCPUs (AMD EPYC)."]}}